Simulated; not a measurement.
{"formula": "Rb3Ca2PbF9", "space_group": "P-3m1", "property": "orbital make-up of the electronic states", "method": {"name": "r²SCAN, with Löwdin's projections of the states", "program": "our DFT code", "known_error": "In our tests on 61 crystals, our DFT code and VASP agreed within 0.05 eV on a centre and 1 point on a share nine times in ten, but another choice of orbitals often changes a share by 10 to 60% of itself, and typically moves a centre by 0.1 eV, or by 0.3 for an early metal's d and 0.7 for a metal's p."}, "notes": ["Our DFT code projects the states on free atoms' orbitals, made orthogonal by Löwdin's method, and our own script averages over energy, so counts and shares are approximate.", "A shell's centre is the mean energy of the middle 80% of its filled states, over all its element's atoms, and its marks are the means around their 10% and 90% points. Its count includes its share of the bonds, so a formally empty shell has one too.", "What a shell has below the lowest energy that is counted, as in the 2s bands of N, O and F, is left out, so its count can be short.", "Energies are from the valence-band top, and states are counted down to −12 eV, or −17 for Rb 4p and Pb 6s. A shell may have gaps between its marks, so its centre is a mean and needn't be a level. Weight in a distant band can pull a mark far out, and the centre too.", "The shares of the highest filled and the lowest empty state are means over any states that are degenerate with them. Those within 0.3 eV can differ, since a flatter band nearby can outweigh that state.", "The empty d shell of Ca is projected on for the shares, and not for the counts.", "The d shell of Ca is wide enough to take in part of the neighbours' states, so its weight in the filled states can be too high.", "These states are calculated without spin–orbit coupling, which would split Pb 6p and Rb 4p.", "The remaining notes are on the crystal's structure and ground state.", "Without spin–orbit coupling, the gap in r²SCAN of a halide of Tl or Pb is typically about 10% too narrow.", "With spin–orbit coupling a gap in r²SCAN is usually too narrow, so it needn't be nearer the real one than the gap without."], "caution": "Some of these results are doubtful; see the notes after them.", "structure": {"cell": {"a": 6.437, "c": 7.945}, "sites": [["Rb", "1a", 0, 0, 0], ["Rb", "2d", "1/3", "2/3", 0.3292], ["Ca", "2d", "1/3", "2/3", 0.8446], ["Pb", "1b", 0, 0, 0.5], ["F", "3e", 0.5, 0, 0], ["F", "6i", 0.1728, 0.8272, 0.6798]], "relaxed_in": "r²SCAN", "starting_structure": "a calculated one from the Alexandria database"}, "values": {"filled_shells": {"Rb 4p": {"electrons_per_atom": 6.0, "centre_eV": -9.23, "lower_mark_eV": -9.3, "upper_mark_eV": -9.1}, "Pb 6s": {"electrons_per_atom": 1.9, "centre_eV": -4.2, "lower_mark_eV": -6.5, "upper_mark_eV": 0.0}, "Pb 6p": {"electrons_per_atom": 0.7, "centre_eV": -3.5, "lower_mark_eV": -4.8, "upper_mark_eV": -2.9}, "F 2p": {"electrons_per_atom": 5.8, "centre_eV": -2.57, "lower_mark_eV": -3.4, "upper_mark_eV": -2.1}}, "shares_within_0.3_eV_of_the_valence_band_top_percent": {"F 2p": 59, "Pb 6s": 34, "Ca 3d": 3, "the rest": 5}, "shares_within_0.3_eV_of_the_conduction_band_bottom_percent": {"Pb 6p": 45, "F 2p": 8, "Pb 6s": 1, "Ca 3d": 1, "the rest": 45}, "shares_of_the_highest_filled_state_percent": {"F 2p": 59, "Pb 6s": 35, "Ca 3d": 4, "the rest": 2}, "shares_of_the_lowest_empty_state_percent": {"Pb 6p": 37, "F 2p": 5, "the rest": 58}}, "ground_state": {"method": "r²SCAN", "program": "our DFT code", "energy_above_hull_meV_per_atom": 28, "magnetic_order": "none"}, "notes_on_the_results": {"notes": ["The highest energy at which Rb 4p holds most of the states is −9.08 eV, and the next band begins 2.55 eV above that.", "The rest of the states lies in shells that aren't named, such as most elements' outer s, or in no orbital, as between the atoms. At the conduction-band bottom it is so large that the named shells are a poor description. Most metals' empty p shells aren't projected on, so their neighbours' counts and shares take in part of that weight."]}, "run_times": {"this_property": ["Our DFT code, r²SCAN single point with density of states, 2 runs (15 atoms, 100 k-points, 700-point k-mesh for the density of states): 20 to 23 s each on 16 vCPUs (Intel Xeon).", "Of these, the runs added for the analysis of the shells (methods run: r²SCAN) used 5.3 vCPU-minutes.", "Of these, the runs added for the analysis of the band edges (methods run: r²SCAN) used 6.1 vCPU-minutes.", "A calculation may also rest on runs that weren't added for it."]}}